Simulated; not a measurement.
{"material": "amorphous SiO₂/largely crystalline HfO₂ with an oxide layer of 75% Al and 25% Ti", "family": "dipole layers between amorphous silica and largely crystalline hafnia", "design": {"dopant": "Al", "codopant": "Ti", "share": 25}, "added_cations_1e14_per_cm2": {"Al": 5.44, "Ti": 1.81}, "method": "Learned potentials made this structure. NEP89 quenched the two films, and PET-MAD relaxed them, and then, with every mass set to 25 u, melted the middle of the stack at 5000 K, held it at 3200 K for 4.5 ps, cooled it to 1400 K in 9 ps and then to 100 K, and relaxed it. r²SCAN at 500 eV (PAW, Γ point, dipole correction) then relaxed it for up to 12 steps, towards 0.12 eV/Å. Atoms tagged 0 stayed where the potentials put them, and those tagged 2 moved as one body. The undoped stacks' and crystalline oxides' values were calculated beforehand in the DFT code, with the same PAW files. A threshold shift is the vacuum step of a blank, which is the same stack with a layer of HfO₂, less this stack's.", "check_against_measurements": "This method missed its check: for six elements, differences between mean shifts were 0.32 V off, where 0.25 was allowed and predicting no change gives 0.44. That supports a large change's direction, and not its size. The other quantities are unchecked. Measured with Al alone, in other stacks: +40 mV for each 10¹⁴/cm² (Suarez-Segovia et al., IEEE Electron Device Letters), and +0.12 V for 0.56 nm of its oxide (Zheng et al., IEEE Transactions on Electron Devices, 2022). Measured with Ti alone, in other stacks: about +0.25 V for 1 nm of its oxide (Maeng et al., Applied Physics Letters 96, 082905, 2010).", "limits": "There is no silicon channel, gate metal or fixed charge, and the layer was put at the interface by hand. The potentials have no explicit long-range electrostatics. PET-MAD's energies favour large dipoles more than r²SCAN's do, so it probably exaggerates differences between layers. The slab's free faces can set its gap. The melt's height is fixed by an assumed volume for each oxide, which the added thickness mostly repeats.", "note": "This is one small glass. Its step scatters from glass to glass by 0.6 to 1.2 V, depending on the layer, so only the mean of many is a prediction. A state's shares are as the DFT code divides it among the atoms, and another division would give other shares.", "zero_of_the_shifts": "The blank only adds HfO₂ to HfO₂, which should shift nothing, yet its vacuum step lies 0.26 ± 0.05 V from that of the stack with no layer, for an unknown cause. So the zero of these shifts is unsure by about that much, and those from the blank were mostly more negative than the measured ones.", "threshold_shift_of_all_cells_V": {"mean": 0.167, "standard_error": 0.069, "cells": 128, "mean_from_the_stack_with_no_layer": 0.431}, "r2SCAN": {"vacuum_step_hafnia_less_silica_eV": -2.236, "slab_gap_eV": 3.648, "highest_filled_state_shares": {"O": 0.93, "Si": 0.0, "Hf": 0.04, "Al": 0.02, "Ti": 0.01}, "lowest_empty_state_shares": {"O": 0.21, "Si": 0.0, "Hf": 0.1, "Al": 0.0, "Ti": 0.69}, "threshold_shift_V": 0.596, "largest_force_left_eV_per_angstrom": 0.09, "dopants": {"Al": {"effective_coordination_number": 3.99, "oxygen_bond_angstrom": 1.782, "share_of_its_oxygens_on_Si": 0.26, "share_of_its_oxygens_on_Hf": 0.68}, "Ti": {"effective_coordination_number": 3.74, "oxygen_bond_angstrom": 1.817, "share_of_its_oxygens_on_Si": 0.0, "share_of_its_oxygens_on_Hf": 0.71}}, "Si_O_Si_bridges": 45, "oxygens_on_one_Si": 6, "O_O_bonds": 0}, "HSE06_on_that_structure": {"vacuum_step_hafnia_less_silica_eV": -2.374, "slab_gap_eV": 4.937}, "structure_from_the_learned_potentials": {"cell_angstrom": [10.5, 10.5, 29.0], "elements": "O O Si O Si O Si O O O O Si O Si O O Si O O O O O O Si O O O O Si O O O Si Si Si O O Si O O Si O Si O O Si Si O O Si O Si Si O Si Si O O O O O O O O O O O Si O O Si Si O O Hf Hf O O O Hf Hf O O O O Hf Hf O Hf O Hf Hf O O O O O O O Hf Hf O O O O O O O O O Hf Hf O O O Hf Hf O O Hf O Hf O O O O Hf O Hf Hf O Hf Hf O O O O O Hf O Hf O O O O Al Al O O O Al O O Al Al Ti Al O O O Ti O O O O", "tags": "000011001110110101010000001100001000010110110011101011110100011001001010111221221112122122212111212211112111122112121222212221112221122212121221111111111111111111111", "positions_angstrom": [[2.664, 7.051, 7.652], [5.564, 3.476, 8.123], [6.219, 0.589, 7.153], [2.446, 10.055, 9.063], [2.817, 4.3, 13.65], [8.226, 10.18, 10.633], [6.163, 3.412, 6.622], [1.375, 8.033, 5.619], [6.42, 0.777, 15.757], [6.733, 6.683, 10.209], [6.214, 10.439, 13.18], [8.824, 4.387, 7.44], [4.96, 5.885, 11.924], [5.203, 4.282, 11.893], [7.292, 1.156, 8.265], [0.54, 5.781, 11.501], [5.41, 6.345, 6.129], [4.09, 7.208, 9.925], [6.736, 7.254, 5.82], [0.215, 10.248, 10.212], [0.376, 8.959, 7.87], [8.032, 5.595, 8.12], [9.531, 3.603, 8.681], [0.558, 3.048, 8.703], [3.46, 4.846, 8.701], [6.916, 9.828, 6.418], [4.255, 3.794, 13.14], [5.736, 0.39, 10.604], [0.179, 8.973, 6.272], [4.008, 6.889, 5.435], [3.392, 2.081, 8.723], [5.607, 4.732, 5.805], [0.473, 4.145, 11.56], [7.649, 8.38, 6.61], [3.836, 6.4, 8.579], [9.908, 4.815, 6.3], [5.872, 1.86, 6.156], [9.662, 9.907, 11.391], [5.21, 6.528, 7.728], [1.243, 7.862, 10.079], [8.007, 3.003, 12.064], [7.77, 8.082, 8.221], [5.352, 7.102, 10.94], [9.357, 6.746, 9.845], [9.162, 8.438, 5.973], [3.307, 0.58, 8.101], [7.928, 6.796, 9.152], [7.092, 3.921, 16.23], [9.461, 3.737, 11.938], [0.934, 4.253, 6.194], [0.681, 1.393, 15.36], [4.21, 3.451, 8.987], [7.227, 0.83, 9.99], [3.675, 10.163, 12.5], [1.082, 9.27, 9.28], [5.233, 10.057, 11.982], [0.987, 2.714, 5.573], [4.663, 3.538, 10.558], [1.383, 4.032, 7.724], [1.86, 5.415, 5.561], [4.829, 0.07, 7.849], [0.994, 3.297, 10.248], [7.746, 2.199, 10.671], [2.594, 0.757, 6.646], [7.766, 3.491, 6.641], [6.77, 4.063, 12.138], [0.278, 0.039, 5.765], [2.464, 6.873, 6.032], [5.502, 8.478, 11.695], [0.528, 1.597, 7.954], [0.008, 7.162, 10.864], [1.073, 1.298, 6.424], [8.745, 10.491, 15.002], [10.216, 3.336, 19.922], [7.862, 5.335, 19.556], [2.43, 8.677, 23.144], [0.96, 8.68, 21.751], [1.253, 9.383, 14.789], [8.931, 8.688, 21.544], [2.432, 1.675, 23.144], [9.297, 8.605, 19.291], [7.79, 10.381, 19.117], [1.081, 4.474, 17.304], [1.285, 10.428, 23.565], [1.562, 1.596, 18.114], [2.432, 5.173, 23.142], [10.348, 3.426, 22.029], [9.796, 4.303, 15.294], [7.685, 5.179, 23.128], [3.73, 6.926, 23.514], [5.094, 6.928, 22.038], [3.416, 1.809, 19.429], [3.728, 10.426, 23.519], [6.107, 5.441, 18.508], [5.132, 6.188, 15.652], [9.081, 4.985, 18.067], [8.931, 1.678, 21.546], [3.363, 0.707, 15.167], [0.963, 5.176, 21.746], [5.092, 10.427, 22.041], [0.816, 4.943, 19.153], [7.61, 7.518, 19.412], [5.117, 10.424, 19.982], [4.809, 7.201, 19.907], [3.677, 8.681, 21.558], [7.514, 3.373, 19.709], [10.204, 6.819, 19.847], [6.484, 9.235, 17.192], [2.446, 3.691, 15.114], [6.207, 8.678, 21.745], [5.096, 3.426, 22.038], [0.97, 5.488, 15.627], [8.832, 1.926, 17.445], [6.209, 1.676, 21.752], [9.84, 8.311, 11.81], [10.35, 6.928, 22.027], [3.008, 8.381, 19.459], [8.982, 6.931, 23.496], [6.539, 10.425, 23.563], [7.684, 8.679, 23.13], [8.935, 5.179, 21.543], [4.048, 5.064, 19.339], [1.284, 3.428, 23.565], [8.98, 10.43, 23.507], [3.681, 1.674, 21.558], [2.372, 6.395, 19.295], [4.772, 10.233, 16.407], [2.511, 10.402, 19.838], [7.686, 1.676, 23.134], [10.346, 10.43, 22.031], [3.729, 3.423, 23.514], [6.041, 8.901, 19.138], [8.713, 1.897, 19.51], [6.209, 5.179, 21.744], [6.54, 3.431, 23.559], [1.287, 6.925, 23.56], [4.216, 8.888, 17.996], [8.979, 3.429, 23.5], [8.049, 0.009, 16.92], [3.681, 5.173, 21.558], [2.255, 2.03, 16.224], [0.963, 1.678, 21.749], [6.541, 6.929, 23.558], [4.83, 3.288, 19.967], [2.414, 3.719, 19.547], [2.955, 9.856, 14.08], [0.999, 8.295, 16.341], [10.231, 10.475, 19.838], [4.073, 4.306, 17.436], [2.676, 5.899, 14.062], [10.423, 0.137, 14.396], [4.013, 8.74, 14.992], [4.06, 1.257, 17.569], [7.304, 0.771, 14.175], [1.139, 0.054, 18.775], [8.819, 3.758, 16.63], [3.669, 7.0, 15.197], [1.593, 3.838, 12.697], [1.378, 8.953, 18.033], [7.948, 2.161, 13.416], [5.623, 4.912, 16.773], [10.05, 0.242, 12.698], [10.365, 7.036, 15.911], [9.453, 9.159, 17.386], [2.32, 7.051, 16.31]]}, "structure_after_r2SCAN": {"cell_angstrom": [10.5, 10.5, 29.0], "elements": "O O Si O Si O Si O O O O Si O Si O O Si O O O O O O Si O O O O Si O O O Si Si Si O O Si O O Si O Si O O Si Si O O Si O Si Si O Si Si O O O O O O O O O O O Si O O Si Si O O Hf Hf O O O Hf Hf O O O O Hf Hf O Hf O Hf Hf O O O O O O O Hf Hf O O O O O O O O O Hf Hf O O O Hf Hf O O Hf O Hf O O O O Hf O Hf Hf O Hf Hf O O O O O Hf O Hf O O O O Al Al O O O Al O O Al Al Ti Al O O O Ti O O O O", "tags": "000011001110110101010000001100001000010110110011101011110100011001001010111221221112122122212111212211112111122112121222212221112221122212121221111111111111111111111", "positions_angstrom": [[2.664, 7.051, 7.652], [5.564, 3.476, 8.123], [6.219, 0.589, 7.153], [2.446, 10.055, 9.063], [2.931, 4.27, 13.551], [8.191, 10.165, 10.626], [6.163, 3.412, 6.622], [1.375, 8.033, 5.619], [6.484, 0.804, 15.67], [6.738, 6.681, 10.196], [6.111, 10.526, 13.134], [8.824, 4.387, 7.44], [4.997, 5.905, 11.915], [5.288, 4.311, 11.844], [7.292, 1.156, 8.265], [0.548, 5.798, 11.518], [5.41, 6.345, 6.129], [4.092, 7.215, 9.922], [6.736, 7.254, 5.82], [0.175, 10.24, 10.14], [0.376, 8.959, 7.87], [8.032, 5.595, 8.12], [9.531, 3.603, 8.681], [0.558, 3.048, 8.703], [3.46, 4.846, 8.701], [6.916, 9.828, 6.418], [4.386, 3.768, 13.102], [5.72, 0.418, 10.547], [0.179, 8.973, 6.272], [4.008, 6.889, 5.435], [3.392, 2.081, 8.723], [5.607, 4.732, 5.805], [0.524, 4.16, 11.526], [7.649, 8.38, 6.61], [3.836, 6.4, 8.579], [9.908, 4.815, 6.3], [5.872, 1.86, 6.156], [9.651, 9.915, 11.333], [5.21, 6.528, 7.728], [1.256, 7.868, 10.087], [8.061, 3.028, 12.015], [7.77, 8.082, 8.221], [5.367, 7.123, 10.922], [9.362, 6.759, 9.854], [9.162, 8.438, 5.973], [3.307, 0.58, 8.101], [7.94, 6.798, 9.147], [7.167, 3.916, 15.884], [9.53, 3.715, 11.912], [0.934, 4.253, 6.194], [0.658, 1.406, 15.227], [4.21, 3.451, 8.987], [7.225, 0.833, 9.965], [3.62, 10.15, 12.359], [1.088, 9.262, 9.266], [5.194, 10.08, 11.9], [0.987, 2.714, 5.573], [4.702, 3.552, 10.543], [1.383, 4.032, 7.724], [1.86, 5.415, 5.561], [4.829, 0.07, 7.849], [1.035, 3.308, 10.225], [7.768, 2.189, 10.657], [2.594, 0.757, 6.646], [7.766, 3.491, 6.641], [6.865, 4.134, 12.055], [0.278, 0.039, 5.765], [2.464, 6.873, 6.032], [5.537, 8.507, 11.666], [0.528, 1.597, 7.954], [0.014, 7.177, 10.869], [1.073, 1.298, 6.424], [8.737, 10.432, 14.794], [10.339, 3.251, 19.682], [8.024, 5.26, 19.29], [2.565, 8.574, 22.902], [1.095, 8.577, 21.508], [1.224, 9.375, 14.648], [9.065, 8.585, 21.301], [2.567, 1.572, 22.901], [9.467, 8.529, 19.015], [7.949, 10.208, 18.863], [1.221, 4.445, 17.079], [1.419, 10.325, 23.322], [1.617, 1.507, 17.952], [2.566, 5.07, 22.899], [10.483, 3.323, 21.786], [9.924, 4.234, 15.052], [7.82, 5.076, 22.886], [3.864, 6.823, 23.271], [5.229, 6.824, 21.796], [3.515, 1.739, 19.213], [3.863, 10.323, 23.276], [6.25, 5.35, 18.286], [5.205, 6.276, 15.554], [9.167, 4.829, 17.782], [9.066, 1.574, 21.304], [3.349, 0.661, 15.023], [1.098, 5.073, 21.503], [5.227, 10.324, 21.798], [0.967, 4.863, 18.923], [7.776, 7.43, 19.109], [5.27, 10.299, 19.74], [4.948, 7.106, 19.658], [3.812, 8.578, 21.316], [7.64, 3.304, 19.55], [10.298, 6.688, 19.598], [6.565, 9.146, 16.929], [2.545, 3.633, 14.981], [6.341, 8.576, 21.502], [5.23, 3.323, 21.795], [1.031, 5.481, 15.414], [8.85, 1.855, 17.225], [6.343, 1.572, 21.509], [9.854, 8.338, 11.811], [10.484, 6.825, 21.784], [3.128, 8.294, 19.237], [9.116, 6.828, 23.254], [6.673, 10.322, 23.32], [7.818, 8.576, 22.887], [9.069, 5.076, 21.301], [4.199, 4.982, 19.099], [1.419, 3.324, 23.322], [9.114, 10.327, 23.264], [3.815, 1.571, 21.315], [2.51, 6.301, 19.084], [4.832, 10.204, 16.199], [2.645, 10.318, 19.638], [7.821, 1.573, 22.891], [10.481, 10.327, 21.788], [3.863, 3.32, 23.271], [6.175, 8.78, 18.875], [8.844, 1.864, 19.273], [6.343, 5.076, 21.501], [6.674, 3.328, 23.317], [1.422, 6.822, 23.317], [4.296, 8.832, 17.758], [9.114, 3.326, 23.257], [8.111, -0.068, 16.715], [3.815, 5.07, 21.315], [2.266, 1.996, 16.064], [1.097, 1.576, 21.506], [6.675, 6.826, 23.315], [4.956, 3.196, 19.724], [2.55, 3.635, 19.305], [2.921, 9.823, 13.935], [0.878, 8.28, 16.201], [10.341, 10.389, 19.637], [4.203, 4.285, 17.195], [2.779, 5.868, 13.958], [10.427, 0.147, 14.254], [4.037, 8.736, 14.81], [4.128, 1.22, 17.367], [7.297, 0.797, 14.062], [1.258, -0.038, 18.61], [8.875, 3.659, 16.316], [3.703, 7.017, 15.088], [1.694, 3.846, 12.607], [1.399, 8.804, 17.967], [7.965, 2.205, 13.381], [5.744, 4.908, 16.533], [10.088, 0.321, 12.573], [10.341, 6.938, 15.757], [9.664, 9.138, 17.079], [2.296, 7.092, 16.12]]}, "run_times": ["melt and quench of 2 cells with the learned potential PET-MAD, 64 runs (165 atoms): 2,324 to 6,083 s each on 4 vCPUs (AMD EPYC, Intel Xeon).", "r²SCAN relaxation, 128 runs (165 atoms): 109 to 715 s each on 16 vCPUs (AMD EPYC, Intel Xeon).", "HSE06 single point, 4 runs (165 atoms): 461 to 932 s each on 16 vCPUs (AMD EPYC, Intel Xeon)."]}